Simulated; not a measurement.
{"formula": "Ba3Th2ZrAs6", "space_group": "C2/m", "property": "Bader charges", "method": {"name": "r²SCAN+rVV10, with Bader's analysis of the density", "program": "our DFT code", "known_error": "In our tests on over 100 crystals, our DFT code's and VASP's mean charges of an element differed by 0.01 e in the median, and by about 0.3 e at most, in perchlorates, where our DFT code's match a calculation with all the electrons."}, "notes": ["A Bader charge is not an oxidation state: in a salt it's usually smaller, and in an alloy it also counts how the atoms share the space.", "Our own script averages the atoms' charges, and gives any maximum of the density on a bond between two like atoms of a non-metal or metalloid to those atoms.", "The values leave out spin–orbit coupling.", "The remaining notes are on the crystal's structure and ground state.", "With spin–orbit coupling a gap in r²SCAN+rVV10 is usually too narrow, so it needn't be nearer the real one than the gap without."], "caution": "The crystal's structure or ground state is in some doubt; see the notes after the results.", "structure": {"cell": {"a": 7.461, "b": 12.925, "c": 7.872, "beta": 108.46}, "sites": [["Ba", "2a", 0, 0, 0], ["Ba", "4g", 0, 0.3316, 0], ["Th", "4h", 0, 0.1664, 0.5], ["Zr", "2d", 0, 0.5, 0.5], ["As", "4i", 0.2518, 0, 0.7096], ["As", "8j", 0.2286, 0.3408, 0.7083]], "relaxed_in": "r²SCAN+rVV10", "starting_structure": "a calculated one from the Alexandria database"}, "values": {"mean_charges_e": {"Ba": 1.3, "Th": 2.01, "Zr": 1.85, "As": -1.63}, "mean_basin_volumes_Å3": {"Ba": 28.0, "Th": 23.5, "Zr": 15.7, "As": 35.6}}, "ground_state": {"method": "r²SCAN+rVV10", "program": "our DFT code", "energy_above_hull_meV_per_atom": 21, "magnetic_order": "none"}, "notes_on_the_results": {"notes": ["The remaining notes are on the crystal's structure and ground state.", "In r²SCAN+rVV10, a gap as narrow as this crystal's is often half the real one, or less."]}, "run_times": {"this_property": ["Our DFT code, r²SCAN+rVV10 single point with Bader charges (12 atoms, 108 k-points): 44 s on 16 vCPUs (Intel Xeon)."]}}